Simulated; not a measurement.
{"series": "dissociative adsorption, as the cover of the other sites changes (reaction: B₂H₆(g) → BH₃* + BH₃(g); crystal: Si; face: (001)-2×1; at the two atoms of one dimer (bare Si and bare Si))", "what_changes": "the cover of the other sites", "about": "These values are gathered from the members' own records, and the series may have further members that aren't given here. A pair of members is compared in the methods that have both. The methods disagree on it if two put it in opposite orders, each by more than any stated margin, and it's otherwise too close to tell if one is within that margin. Signs are counted likewise. A percentage is null where the mean size is within the margin. Agreement between methods doesn't show that they're right.", "quantities": [{"quantity": "the largest rise on the whole way from the reactants to the products, any desorption included, in eV", "methods_and_checks": [{"for": ["Br", "Cl"], "about": "Plane-wave PAW DFT on slabs in the DFT code, with no zero-point terms. A learned potential proposed the structures, r²SCAN+rVV10 converged them, and any other method is a single point on those. This sort of step missed our check against measurements. Against 3 measured activation energies of hydrides' and HCl's sticking on Si(001) and Ge(001), with zero-point terms added and the lowest of our mechanisms for each, r²SCAN+rVV10 was off by 0.33 eV on average (98% of their mean size), and too low in each. On the same structures the error was 0.26 eV (77%) in HSE06-D3(BJ), 0.21 eV (62%) in rev-vdW-DF2, 0.19 eV (57%) in RPBE. An apparent activation energy of sticking is only a rough measure of the saddle's energy from the gas. RPBE has no dispersion term, so can put a state that dispersion binds, as it does a large adsorbed molecule, far too high. The methods' agreement is therefore also counted without it. A value “on a cluster” is a hybrid's on the slab, corrected to the named method on a cluster that is cut from it, and so isn't independent of that hybrid's."}, {"for": ["H"], "about": "Plane-wave PAW DFT on slabs in the DFT code, with no zero-point terms. A learned potential proposed the structures, r²SCAN+rVV10 converged them, and any other method is a single point on those. This sort of step missed our check against measurements. Against 3 measured activation energies of hydrides' and HCl's sticking on Si(001) and Ge(001), with zero-point terms added and the lowest of our mechanisms for each, r²SCAN+rVV10 was off by 0.33 eV on average (98% of their mean size), and too low in each. On the same structures the error was 0.26 eV (77%) in HSE06-D3(BJ), 0.21 eV (62%) in rev-vdW-DF2, 0.19 eV (57%) in RPBE. An apparent activation energy of sticking is only a rough measure of the saddle's energy from the gas. RPBE has no dispersion term, so can put a state that dispersion binds, as it does a large adsorbed molecule, far too high. The methods' agreement is therefore also counted without it."}], "members": [{"member": "Br", "r²SCAN+rVV10": 0.52, "CCSD(T) on a cluster": 0.37, "HSE06-D3(BJ)": 0.56, "rev-vdW-DF2": 0.49, "RPBE": 0.41, "ωB97M-V on a cluster": 0.38}, {"member": "Cl", "r²SCAN+rVV10": 0.48, "CCSD(T) on a cluster": 0.39, "HSE06-D3(BJ)": 0.52, "rev-vdW-DF2": 0.45, "RPBE": 0.35, "ωB97M-V on a cluster": 0.41}, {"member": "H", "note": "Its own record says why its value may be off, so it's left out here."}], "agreement": {"margin": 0.03, "all methods but CCSD(T) on a cluster and RPBE and ωB97M-V on a cluster": {"on_each_member's_sign": {"agree": 2, "disagree": 0}, "on_each_pair's_order": {"agree": 1, "disagree": 0}}, "all methods": {"on_each_member's_sign": {"agree": 2, "disagree": 0}, "on_each_pair's_order": {"agree": 0, "disagree": 0, "too_close_to_tell": 1}}, "HSE06-D3(BJ) against r²SCAN+rVV10": {"on_each_member's_sign": {"agree": 2, "disagree": 0}, "on_each_pair's_order": {"agree": 1, "disagree": 0}, "mean_difference": 0.04, "mean_absolute_difference_as_percent_of_the_mean_size": 8.0, "mean_absolute_difference_in_changes_between_members_as_percent_of_their_mean_size": 0.0}, "rev-vdW-DF2 against r²SCAN+rVV10": {"on_each_member's_sign": {"agree": 2, "disagree": 0}, "on_each_pair's_order": {"agree": 1, "disagree": 0}, "mean_difference": -0.03, "mean_absolute_difference_as_percent_of_the_mean_size": 6.0, "mean_absolute_difference_in_changes_between_members_as_percent_of_their_mean_size": 0.0}, "CCSD(T) on a cluster against r²SCAN+rVV10": {"on_each_member's_sign": {"agree": 2, "disagree": 0}, "on_each_pair's_order": {"agree": 0, "disagree": 0, "too_close_to_tell": 1}, "mean_difference": -0.12, "mean_absolute_difference_as_percent_of_the_mean_size": 24.0, "mean_absolute_difference_in_changes_between_members_as_percent_of_their_mean_size": 150.0}, "RPBE against r²SCAN+rVV10": {"on_each_member's_sign": {"agree": 2, "disagree": 0}, "on_each_pair's_order": {"agree": 1, "disagree": 0}, "mean_difference": -0.12, "mean_absolute_difference_as_percent_of_the_mean_size": 24.0, "mean_absolute_difference_in_changes_between_members_as_percent_of_their_mean_size": 50.0}, "ωB97M-V on a cluster against r²SCAN+rVV10": {"on_each_member's_sign": {"agree": 2, "disagree": 0}, "on_each_pair's_order": {"agree": 0, "disagree": 0, "too_close_to_tell": 1}, "mean_difference": -0.105, "mean_absolute_difference_as_percent_of_the_mean_size": 21.0, "mean_absolute_difference_in_changes_between_members_as_percent_of_their_mean_size": 175.0}}}, {"quantity": "the adsorption energy, in eV", "methods_and_checks": [{"for": ["Br", "Cl"], "about": "Plane-wave PAW DFT on slabs in the DFT code, with no zero-point terms. A learned potential proposed the structures, r²SCAN+rVV10 converged them, and any other method is a single point on those. This sort of step missed our check against measurements. Against 3 measured activation energies of hydrides' and HCl's sticking on Si(001) and Ge(001), with zero-point terms added and the lowest of our mechanisms for each, r²SCAN+rVV10 was off by 0.33 eV on average (98% of their mean size), and too low in each. On the same structures the error was 0.26 eV (77%) in HSE06-D3(BJ), 0.21 eV (62%) in rev-vdW-DF2, 0.19 eV (57%) in RPBE. An apparent activation energy of sticking is only a rough measure of the saddle's energy from the gas. RPBE has no dispersion term, so can put a state that dispersion binds, as it does a large adsorbed molecule, far too high. The methods' agreement is therefore also counted without it. A value “on a cluster” is a hybrid's on the slab, corrected to the named method on a cluster that is cut from it, and so isn't independent of that hybrid's."}, {"for": ["H"], "about": "Plane-wave PAW DFT on slabs in the DFT code, with no zero-point terms. A learned potential proposed the structures, r²SCAN+rVV10 converged them, and any other method is a single point on those. This sort of step missed our check against measurements. Against 3 measured activation energies of hydrides' and HCl's sticking on Si(001) and Ge(001), with zero-point terms added and the lowest of our mechanisms for each, r²SCAN+rVV10 was off by 0.33 eV on average (98% of their mean size), and too low in each. On the same structures the error was 0.26 eV (77%) in HSE06-D3(BJ), 0.21 eV (62%) in rev-vdW-DF2, 0.19 eV (57%) in RPBE. An apparent activation energy of sticking is only a rough measure of the saddle's energy from the gas. RPBE has no dispersion term, so can put a state that dispersion binds, as it does a large adsorbed molecule, far too high. The methods' agreement is therefore also counted without it."}], "members": [{"member": "Br", "r²SCAN+rVV10": -0.45, "CCSD(T) on a cluster": -0.39, "HSE06-D3(BJ)": -0.53, "rev-vdW-DF2": -0.43, "RPBE": 0.18, "ωB97M-V on a cluster": -0.49}, {"member": "Cl", "r²SCAN+rVV10": -0.46, "CCSD(T) on a cluster": -0.4, "HSE06-D3(BJ)": -0.53, "rev-vdW-DF2": -0.46, "RPBE": 0.08, "ωB97M-V on a cluster": -0.5}, {"member": "H", "note": "Its own record lists a doubt. Its largest rise ends at a product far above its lowest.", "r²SCAN+rVV10": -0.27, "HSE06-D3(BJ)": -0.38, "rev-vdW-DF2": -0.29, "RPBE": 0.21}], "agreement": {"margin": 0.03, "all methods but CCSD(T) on a cluster and RPBE and ωB97M-V on a cluster": {"on_each_member's_sign": {"agree": 3, "disagree": 0}, "on_each_pair's_order": {"agree": 2, "disagree": 0, "too_close_to_tell": 1}}, "all methods": {"on_each_member's_sign": {"agree": 0, "disagree": 3}, "on_each_pair's_order": {"agree": 1, "disagree": 0, "too_close_to_tell": 2}}, "HSE06-D3(BJ) against r²SCAN+rVV10": {"on_each_member's_sign": {"agree": 3, "disagree": 0}, "on_each_pair's_order": {"agree": 2, "disagree": 0, "too_close_to_tell": 1}, "mean_difference": -0.0867, "mean_absolute_difference_as_percent_of_the_mean_size": 22.0, "mean_absolute_difference_in_changes_between_members_as_percent_of_their_mean_size": 21.1}, "rev-vdW-DF2 against r²SCAN+rVV10": {"on_each_member's_sign": {"agree": 3, "disagree": 0}, "on_each_pair's_order": {"agree": 2, "disagree": 0, "too_close_to_tell": 1}, "mean_difference": 0.0, "mean_absolute_difference_as_percent_of_the_mean_size": 3.4, "mean_absolute_difference_in_changes_between_members_as_percent_of_their_mean_size": 21.1}, "RPBE against r²SCAN+rVV10": {"on_each_member's_sign": {"agree": 0, "disagree": 3}, "on_each_pair's_order": {"agree": 1, "disagree": 0, "too_close_to_tell": 2}, "mean_difference": 0.55, "mean_absolute_difference_as_percent_of_the_mean_size": 139.8, "mean_absolute_difference_in_changes_between_members_as_percent_of_their_mean_size": 78.9}, "CCSD(T) on a cluster against r²SCAN+rVV10": {"on_each_member's_sign": {"agree": 2, "disagree": 0}, "on_each_pair's_order": {"agree": 0, "disagree": 0, "too_close_to_tell": 1}, "mean_difference": 0.06, "mean_absolute_difference_as_percent_of_the_mean_size": 13.2, "mean_absolute_difference_in_changes_between_members_as_percent_of_their_mean_size": null}, "ωB97M-V on a cluster against r²SCAN+rVV10": {"on_each_member's_sign": {"agree": 2, "disagree": 0}, "on_each_pair's_order": {"agree": 0, "disagree": 0, "too_close_to_tell": 1}, "mean_difference": -0.04, "mean_absolute_difference_as_percent_of_the_mean_size": 8.8, "mean_absolute_difference_in_changes_between_members_as_percent_of_their_mean_size": null}}}, {"quantity": "the reaction energy, in eV", "methods_and_checks": [{"for": ["Br", "Cl"], "about": "Plane-wave PAW DFT on slabs in the DFT code, with no zero-point terms. A learned potential proposed the structures, r²SCAN+rVV10 converged them, and any other method is a single point on those. This sort of step missed our check against measurements. Against 3 measured activation energies of hydrides' and HCl's sticking on Si(001) and Ge(001), with zero-point terms added and the lowest of our mechanisms for each, r²SCAN+rVV10 was off by 0.33 eV on average (98% of their mean size), and too low in each. On the same structures the error was 0.26 eV (77%) in HSE06-D3(BJ), 0.21 eV (62%) in rev-vdW-DF2, 0.19 eV (57%) in RPBE. An apparent activation energy of sticking is only a rough measure of the saddle's energy from the gas. RPBE has no dispersion term, so can put a state that dispersion binds, as it does a large adsorbed molecule, far too high. The methods' agreement is therefore also counted without it. A value “on a cluster” is a hybrid's on the slab, corrected to the named method on a cluster that is cut from it, and so isn't independent of that hybrid's."}, {"for": ["H"], "about": "Plane-wave PAW DFT on slabs in the DFT code, with no zero-point terms. A learned potential proposed the structures, r²SCAN+rVV10 converged them, and any other method is a single point on those. This sort of step missed our check against measurements. Against 3 measured activation energies of hydrides' and HCl's sticking on Si(001) and Ge(001), with zero-point terms added and the lowest of our mechanisms for each, r²SCAN+rVV10 was off by 0.33 eV on average (98% of their mean size), and too low in each. On the same structures the error was 0.26 eV (77%) in HSE06-D3(BJ), 0.21 eV (62%) in rev-vdW-DF2, 0.19 eV (57%) in RPBE. An apparent activation energy of sticking is only a rough measure of the saddle's energy from the gas. RPBE has no dispersion term, so can put a state that dispersion binds, as it does a large adsorbed molecule, far too high. The methods' agreement is therefore also counted without it."}], "members": [{"member": "Br", "r²SCAN+rVV10": -0.15, "CCSD(T) on a cluster": -0.15, "HSE06-D3(BJ)": -0.09, "rev-vdW-DF2": -0.01, "RPBE": 0.29, "ωB97M-V on a cluster": -0.19}, {"member": "Cl", "r²SCAN+rVV10": -0.16, "CCSD(T) on a cluster": -0.16, "HSE06-D3(BJ)": -0.1, "rev-vdW-DF2": -0.02, "RPBE": 0.25, "ωB97M-V on a cluster": -0.2}, {"member": "H", "note": "Its own record lists a doubt. Its largest rise ends at a product far above its lowest.", "r²SCAN+rVV10": -0.14, "HSE06-D3(BJ)": -0.09, "rev-vdW-DF2": -0.02, "RPBE": 0.18}], "agreement": {"margin": 0.03, "all methods but CCSD(T) on a cluster and RPBE and ωB97M-V on a cluster": {"on_each_member's_sign": {"agree": 0, "disagree": 0, "too_close_to_tell": 3}, "on_each_pair's_order": {"agree": 0, "disagree": 0, "too_close_to_tell": 3}}, "all methods": {"on_each_member's_sign": {"agree": 0, "disagree": 3}, "on_each_pair's_order": {"agree": 0, "disagree": 0, "too_close_to_tell": 3}}, "HSE06-D3(BJ) against r²SCAN+rVV10": {"on_each_member's_sign": {"agree": 3, "disagree": 0}, "on_each_pair's_order": {"agree": 0, "disagree": 0, "too_close_to_tell": 3}, "mean_difference": 0.0567, "mean_absolute_difference_as_percent_of_the_mean_size": 37.8, "mean_absolute_difference_in_changes_between_members_as_percent_of_their_mean_size": null}, "rev-vdW-DF2 against r²SCAN+rVV10": {"on_each_member's_sign": {"agree": 0, "disagree": 0, "too_close_to_tell": 3}, "on_each_pair's_order": {"agree": 0, "disagree": 0, "too_close_to_tell": 3}, "mean_difference": 0.133, "mean_absolute_difference_as_percent_of_the_mean_size": 88.9, "mean_absolute_difference_in_changes_between_members_as_percent_of_their_mean_size": null}, "RPBE against r²SCAN+rVV10": {"on_each_member's_sign": {"agree": 0, "disagree": 3}, "on_each_pair's_order": {"agree": 0, "disagree": 0, "too_close_to_tell": 3}, "mean_difference": 0.39, "mean_absolute_difference_as_percent_of_the_mean_size": 260.0, "mean_absolute_difference_in_changes_between_members_as_percent_of_their_mean_size": null}, "CCSD(T) on a cluster against r²SCAN+rVV10": {"on_each_member's_sign": {"agree": 2, "disagree": 0}, "on_each_pair's_order": {"agree": 0, "disagree": 0, "too_close_to_tell": 1}, "mean_difference": 0.0, "mean_absolute_difference_as_percent_of_the_mean_size": 0.0, "mean_absolute_difference_in_changes_between_members_as_percent_of_their_mean_size": null}, "ωB97M-V on a cluster against r²SCAN+rVV10": {"on_each_member's_sign": {"agree": 2, "disagree": 0}, "on_each_pair's_order": {"agree": 0, "disagree": 0, "too_close_to_tell": 1}, "mean_difference": -0.04, "mean_absolute_difference_as_percent_of_the_mean_size": 25.8, "mean_absolute_difference_in_changes_between_members_as_percent_of_their_mean_size": null}}}]}